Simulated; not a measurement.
{"formula": "Ca5Ir3O12", "space_group": "P-62m", "property": "dilute substitutional solute", "of": {"solute": "Al"}, "method": {"name": "r²SCAN supercell, relaxed in a fixed cell and corrected for its strain", "program": "dft", "known_error": "In pure non-magnetic metals, plain r²SCAN missed 22 measured heats of solution by 0.13 eV on average and up to 0.5, 32 changes of volume by 0.6 Å³ and up to 3.8, with transition metals' the worst, and 18 bindings with a vacancy by 0.07 eV and up to 0.2, and all three heats at saturation were 0.3 to 0.7 eV too high; no compound was checked; no magnet was checked in this functional."}, "notes": ["An element's sites are numbered in the order in which the structure lists them.", "The values leave out spin–orbit coupling.", "The remaining notes are on the crystal's structure and ground state.", "Without a U, r²SCAN can turn an insulating oxide or halide with moments into a metal.", "The magnetic orders were compared without spin–orbit coupling, which is strong on Ir, and can change which is lowest.", "r²SCAN can give a metal moments that are too large, or that the real one lacks, and can choose the wrong order."], "caution": "The crystal's structure or ground state is in some doubt; see the notes after the results.", "structure": {"cell": {"a": 9.393, "c": 3.205}, "sites": [["Ca", "2c", "1/3", "2/3", 0], ["Ca", "3f", 0.285, 0, 0], ["Ir", "3g", 0.6683, 0, 0.5], ["O", "3f", 0.5381, 0, 0], ["O", "3f", 0.8018, 0, 0], ["O", "6k", 0.2058, 0.4452, 0.5]], "relaxed_in": "r²SCAN", "starting_structure": "a calculated one from the Open Quantum Materials Database"}, "values": {"replaces": "Ir", "heat_of_solution_from_its_element_eV": -6.16, "chemical_potential_of_the_replaced_atom_for_that_heat_from_its_element_eV": -1.1, "heat_of_solution_at_saturation_eV": 0.64, "change_of_volume_Å3_per_solute_atom": -3.2}, "ground_state": {"method": "r²SCAN", "program": "dft", "energy_above_hull_meV_per_atom": 0, "magnetic_order": "ferrimagnetic", "kind_of_order_is_decided_in_this_method": false}, "notes_on_the_results": {"notes": ["One atom of Al took the place of one of Ir or Ca or O in a ferrimagnetic supercell of 60 atoms that repeats every 9.4 Å, and the atoms were relaxed in the fixed cell. Each of 12 unlike sites was calculated.", "Its heat of solution on Ir is −6.16 eV, counted from fcc Al (space group Fm-3m), so dissolving it gives off heat. That is for the growth of the host that favours the solute most, with a chemical potential, counted from the element at 0 K, of −1.10 eV for Ir, in equilibrium with O₂ gas at 1000 K and 1 bar and solid CaO from the Materials Project. The heat would be −6.15 eV on Ir, −4.69 eV on Ca2, −4.68 eV on Ca2, −3.67 eV on Ca1, −1.03 eV on O1, −1.02 eV on O1, −0.23 eV on O2, −0.22 eV on O2, 1.96 eV on O3, 2.38 eV on O3 and 2.38 eV on O3, in the growth that favours each. So those differences needn't be site preferences. The Al prefers the site of Ir to that of Ca2 by 1.74 eV where the host is grown poorest in Ir, the site of Ir to that of Ca2 by 1.01 eV where it is poorest in Ca, and the site of Ir to that of Ca2 by 1.11 eV where it is poorest in O. At saturation the heat on Ir is 0.64 eV, with chemical potentials, counted from the elements at 0 K, of −6.80 eV for Al and −1.10 eV for Ir, in equilibrium with O₂ gas at 1000 K and 1 bar, solid CaO from the Materials Project and solid Ca₂Al₂O₅ from the Materials Project. The higher the heat at saturation, the less dissolves.", "With the Al on Ir, relaxing moves the nearest atoms: 6 O by 0.03 Å inwards on average. The Al ends 0.03 Å off the site, and as nearest neighbours has 6 O at 1.87 to 2.05 Å. By the cell's stress and the host's bulk modulus, each atom of Al would shrink the crystal by 3.2 Å³, or 26% of a mean atom's volume. The Al has next to no moment. It changes the crystal's net moment by −0.99 μB.", "On Ir the Al would change the volume by −3.1 Å³, and has 6 O at 1.87 to 2.05 Å. On Ca2 it would change the volume by −7.6 Å³, ends 0.54 Å off the site, and has 5 O at 1.83 to 1.96 Å. On Ca2 it would change the volume by −7.6 Å³, ends 0.55 Å off the site, and has 5 O at 1.82 to 1.96 Å. On Ca1 it would change the volume by −3.4 Å³, ends 0.56 Å off the site, and has 4 O at 1.83 to 1.88 Å. On O1 it would change the volume by −7.4 Å³, ends 1.74 Å off the site, and has 4 O at 1.92 Å.", "No site between the atoms was calculated. Each cell was relaxed again after the Al had been pushed 0.3 Å off its place, so that no symmetry could hold it. That lowered the cell's energy by 0.34 eV for the lone Al on Ca1, 2.31 eV for the lone Al on O1, 2.30 eV for the lone Al on O1 and 0.40 eV for the lone Al on O3, and the results above are for those forms. A lower form may still have been missed. Zero-point motion and the entropy of vibrations are left out.", "The remaining notes are on the crystal's structure and ground state.", "The magnetic order is undecided, since the lowest states are too close to rank with confidence.", "Spin–orbit coupling takes the ground state's density of states at the Fermi level from 0.15 to 0.20 per eV per atom."]}, "run_times": {"this_property": ["Choice of a supercell: 2 s on 16 vCPUs (Intel Xeon).", "r²SCAN single point, 19 runs (spin-polarised): from 61 s (20 atoms, 648 k-points) to 12 min (60 atoms, 6×6×6 k-mesh) on 16 vCPUs, summing to 1.8 h.", "r²SCAN relaxation in a fixed cell, 40 runs (60 atoms, 3×3×3 k-mesh, spin-polarised): from 55 s (6 steps) to 4.4 min (18 steps) on 16 vCPUs (AMD EPYC), summing to 73 min.", "Together these used 48 vCPU-hours.", "Its runs, timed or not, include those on the perfect crystal, but not any shared ones behind its elements' energies and its competing phases."]}}